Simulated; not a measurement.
{"formula": "SbOF", "space_group": "Pnma", "property": "surface energy and band edges", "of": {"face": "(1 0 2)", "terminations": ["half a plane of Sb, with F (out of OF) at 0.40 Å, O at 0.70 Å and Sb at 1.65 Å beneath it as cut", "Sb, with F at 0.47 Å, O (out of OF) at 0.63 Å, half a plane of Sb at 0.91 Å and OF at 1.28 Å beneath it as cut"]}, "method": {"name": "r²SCAN+rVV10 on a slab, with HSE06 for the band edges that are marked so", "program": "dft", "known_error": "In our tests on ten faces, ionisation energies were on average 0.4 eV off in HSE06 and 0.8 in r²SCAN, and up to 1.1 and 1.7 too low (MgO), and seven faces' affinities 0.3 and 0.4 eV off on average, and up to 0.9 and 1.2; the surface energy is untested."}, "notes": ["Layers, chains or molecules can stay where the learned potential left them, with forces under the limit, so the outer atoms' moves are unsure.", "The cut isn't flat, but goes round some atoms.", "The cut breaks no bond between nearest neighbours.", "The slab's two sides differ, so its energy and stress are their means, and any pair of numbers is in the order of the terminations.", "The slab is bare and stoichiometric. A learned potential (PET-OMat) chose its cut and starting positions, from which r²SCAN+rVV10 relaxed it, with its middle held. A reconstruction may have been missed.", "The values leave out spin–orbit coupling.", "The remaining notes are on the crystal's structure and ground state.", "The gap in r²SCAN+rVV10 is typically 20 to 30% too narrow, by our tests."], "values": {"mean_surface_energy_J_per_m2": 0.24, "ionisation_energy_eV": [5.36, 5.35], "electron_affinity_eV": [1.84, 1.82], "ionisation_energy_hse06_eV": [5.69, 5.67], "electron_affinity_hse06_eV": [1.5, 1.48], "mean_tensile_surface_stress_averaged_over_directions_N_per_m": 0.1, "outer_atoms_move_out_from_slab_middle_A": [{"Sb": -0.15}, {"Sb": -0.06}]}, "structure": {"cell": {"a": 8.861, "b": 4.074, "c": 5.36}, "sites": [["Sb", "4c", 0.0718, 0.25, 0.2188], ["O", "4c", 0.4426, 0.25, 0.5891], ["F", "4c", 0.2666, 0.25, 0.0428]], "relaxed_in": "r²SCAN+rVV10", "starting_structure": "a measured one from the Crystallography Open Database", "slab": {"atoms": 72, "thickness_A": 15.4, "surface_cell": {"a": 4.07, "b": 18.51, "gamma": 90.0}}}, "ground_state": {"method": "r²SCAN+rVV10", "program": "dft", "energy_above_hull_meV_per_atom": 0, "magnetic_order": "none"}, "run_times": {"this_property": ["The learned potential PET-OMat, first guess at the structure, which DFT may not use (12 atoms): 11 s on 4 vCPUs (AMD EPYC).", "The learned potential PET-OMat, screening and relaxations of candidate slabs, 3 runs (at most 128 atoms): from 32 s (1 face) to 3.5 min (13 faces) on 16 vCPUs (Intel Xeon), summing to 5.3 min.", "r²SCAN+rVV10 relaxation in a fixed cell, 6 runs (cell with vacuum): from 17 s (24 atoms, 8 k-points, 6 steps) to 52 s (72 atoms, 4 k-points, 5 steps) on 16 vCPUs (AMD EPYC), summing to 3.2 min.", "r²SCAN+rVV10 single point, 7 runs (cell with vacuum): from 15 s (36 atoms, 10 k-points) to 62 s (72 atoms, 10 k-points) on 16 vCPUs (AMD EPYC), summing to 3.5 min.", "r²SCAN+rVV10 single point, 6 runs: from 9 s (12 atoms, 60 k-points) to 39 s (24 atoms, 15 k-points, cell with vacuum) on 4 vCPUs (AMD EPYC), summing to 1.8 min.", "r²SCAN+rVV10 single point with band energies, 3 runs (cell with vacuum): from 54 s (60 atoms, 10 k-points, bands at 21 k-points) to 2.1 min (72 atoms, 10 k-points, bands at 15 k-points) on 16 vCPUs (AMD EPYC), summing to 3.9 min.", "r²SCAN+rVV10 single point with band energies, 2 runs (12 atoms, bands at 1 k-point): 8 s (32 k-points) and 8 s (40 k-points) on 4 vCPUs (AMD EPYC).", "HSE06 single point with band energies (12 atoms, 32 k-points, bands at 3 k-points): 19 s on 16 vCPUs (AMD EPYC).", "HSE06 single point, 3 runs (cell with vacuum): from 2.7 min (24 atoms, 6 k-points) to 9.8 min (48 atoms, 3 k-points) on 16 vCPUs (AMD EPYC), summing to 17 min.", "Together these used 8.9 vCPU-hours.", "These runs were for 3 cuts of its faces together."]}}